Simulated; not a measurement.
{"material": "amorphous SiO₂/largely crystalline HfO₂ with an oxide layer of 75% Hg and 25% Ta", "family": "dipole layers between amorphous silica and largely crystalline hafnia", "design": {"dopant": "Hg", "codopant": "Ta", "share": 25}, "added_cations_1e14_per_cm2": {"Hg": 5.44, "Ta": 1.81}, "method": "Learned potentials made this structure. NEP89 quenched the two films, and PET-MAD relaxed them, and then, with every mass set to 25 u, melted the middle of the stack at 5000 K, held it at 3200 K for 4.5 ps, cooled it to 1400 K in 9 ps and then to 100 K, and relaxed it. r²SCAN at 500 eV (PAW, Γ point, dipole correction) then relaxed it for up to 12 steps, towards 0.12 eV/Å. Atoms tagged 0 stayed where the potentials put them, and those tagged 2 moved as one body. The undoped stacks' and crystalline oxides' values were calculated beforehand in the DFT code, with the same PAW files. A threshold shift is the vacuum step of a blank, which is the same stack with a layer of HfO₂, less this stack's.", "check_against_measurements": "This method missed its check: for six elements, differences between mean shifts were 0.32 V off, where 0.25 was allowed and predicting no change gives 0.44. That supports a large change's direction, and not its size. The other quantities are unchecked. No measured shift was compared for Hg.", "limits": "There is no silicon channel, gate metal or fixed charge, and the layer was put at the interface by hand. The potentials have no explicit long-range electrostatics. PET-MAD's energies favour large dipoles more than r²SCAN's do, so it probably exaggerates differences between layers. The slab's free faces can set its gap. The melt's height is fixed by an assumed volume for each oxide, which the added thickness mostly repeats.", "note": "This is one small glass. Its step scatters from glass to glass by 0.6 to 1.2 V, depending on the layer, so only the mean of many is a prediction. A state's shares are as the DFT code divides it among the atoms, and another division would give other shares.", "zero_of_the_shifts": "The blank only adds HfO₂ to HfO₂, which should shift nothing, yet its vacuum step lies 0.26 ± 0.05 V from that of the stack with no layer, for an unknown cause. So the zero of these shifts is unsure by about that much, and those from the blank were mostly more negative than the measured ones.", "r2SCAN": {"vacuum_step_hafnia_less_silica_eV": -0.13, "slab_gap_eV": 0.265, "highest_filled_state_shares": {"Si": 0.0, "O": 0.94, "Hf": 0.04, "Hg": 0.02, "Ta": 0.0}, "lowest_empty_state_shares": {"Si": 0.01, "O": 0.86, "Hf": 0.01, "Hg": 0.11, "Ta": 0.0}, "threshold_shift_V": -1.379, "largest_force_left_eV_per_angstrom": 0.968, "dopants": {"Hg": {"effective_coordination_number": 2.34, "oxygen_bond_angstrom": 2.141, "share_of_its_oxygens_on_Si": 0.64, "share_of_its_oxygens_on_Hf": 0.18}, "Ta": {"effective_coordination_number": 4.38, "oxygen_bond_angstrom": 1.896, "share_of_its_oxygens_on_Si": 0.25, "share_of_its_oxygens_on_Hf": 0.38}}, "Si_O_Si_bridges": 43, "oxygens_on_one_Si": 10, "O_O_bonds": 0}, "structure_from_the_learned_potentials": {"cell_angstrom": [10.5, 10.5, 29.0], "elements": "Si O O O O O O Si O Si O O Si O Si Si O O O O O O O Si O Si Si Si O Si O O Si O Si O O O Si Si O O O O O O Si Si O O O O O O Si Si O O O O O Si Si O O O O Si O Si O Si O Hf Hf O Hf Hf Hf O O Hf Hf O O Hf Hf O Hf O O O O O O O Hf O Hf Hf O O O Hf O O O O O O Hf O O Hf O O O Hf O O O Hf O O O Hf O Hf O O O O O O O Hf Hf O Hf Hf O O O O O O Hg Hg Hg Hg O O O O O O Hg O O Ta Hg O Ta", "tags": "0001010101010001011001101010100111000001011010011110001100101100101111101222212122212212112121222111122122112211111112222221122111212121122121111111111111111111111", "positions_angstrom": [[4.192, 7.309, 6.154], [10.113, 2.678, 6.83], [5.676, 0.878, 5.032], [3.609, 4.828, 11.862], [7.445, 2.252, 6.538], [4.308, 7.318, 12.371], [2.158, 2.069, 6.309], [6.506, 9.142, 11.002], [2.629, 6.923, 5.927], [0.642, 5.7, 12.179], [1.363, 6.406, 8.255], [1.435, 6.524, 11.014], [7.486, 5.762, 8.489], [6.693, 7.176, 8.375], [5.198, 10.013, 5.851], [8.382, 0.271, 9.681], [8.448, 8.192, 6.288], [7.883, 5.54, 10.048], [1.758, 8.702, 9.641], [10.499, 6.681, 5.887], [5.989, 3.708, 5.164], [3.01, 2.62, 10.755], [6.172, 5.752, 15.113], [3.377, 1.341, 7.104], [9.526, 2.223, 12.154], [1.363, 6.176, 6.627], [10.454, 1.038, 11.537], [5.959, 2.256, 5.914], [5.927, 9.361, 12.467], [1.162, 3.162, 6.99], [6.44, 9.789, 6.872], [0.75, 9.442, 16.639], [1.01, 7.292, 9.622], [9.469, 10.458, 10.794], [8.837, 1.728, 7.135], [5.156, 6.067, 5.795], [8.263, 9.516, 8.691], [6.666, 4.734, 7.534], [5.213, 7.354, 8.992], [5.946, 7.212, 15.841], [4.788, 8.552, 5.248], [2.77, 2.88, 13.431], [4.9, 6.126, 10.03], [4.737, 2.256, 7.014], [6.96, 0.148, 10.49], [1.644, 3.34, 8.546], [6.424, 5.077, 5.94], [6.323, 4.662, 13.924], [0.987, 0.4, 12.528], [8.04, 2.496, 16.69], [1.061, 6.022, 13.696], [8.926, 6.031, 7.805], [8.643, 1.626, 8.742], [3.774, 10.405, 6.52], [2.588, 3.61, 12.04], [8.752, 6.814, 10.768], [4.245, 7.67, 7.752], [7.83, 5.786, 5.44], [5.353, 8.669, 9.945], [1.404, 4.589, 6.304], [4.935, 7.163, 17.102], [4.7, 8.644, 13.289], [8.938, 6.659, 6.294], [8.978, 0.225, 6.522], [7.878, 4.182, 13.7], [2.813, 1.052, 8.602], [9.878, 7.412, 9.78], [2.023, 2.122, 9.543], [0.687, 1.59, 10.165], [4.734, 5.949, 11.68], [7.675, 7.974, 11.112], [8.029, 9.513, 7.08], [4.325, 6.88, 19.898], [9.499, 1.525, 23.541], [4.251, 9.359, 22.44], [0.752, 7.92, 23.965], [6.0, 1.524, 23.542], [0.835, 3.128, 18.576], [9.499, 6.775, 23.54], [4.292, 9.593, 20.322], [2.501, 8.242, 22.148], [7.749, 9.362, 22.443], [2.5, 6.771, 23.537], [4.241, 4.334, 20.313], [0.746, 5.479, 23.907], [0.75, 4.108, 22.439], [9.497, 5.739, 19.749], [7.745, 5.481, 23.914], [2.52, 0.552, 19.859], [0.747, 9.602, 20.236], [7.751, 2.674, 23.967], [9.364, 9.583, 18.375], [6.0, 2.994, 22.152], [5.329, 3.405, 14.069], [7.751, 7.923, 23.968], [4.249, 7.92, 23.966], [7.748, 4.111, 22.441], [4.138, 3.027, 16.471], [7.844, 8.336, 18.288], [6.019, 0.379, 19.802], [7.731, 9.629, 20.332], [2.5, 2.992, 22.146], [4.248, 2.67, 23.966], [4.121, 8.35, 18.516], [7.745, 0.232, 23.916], [9.488, 0.272, 21.956], [7.337, 7.791, 16.44], [5.905, 1.814, 18.313], [0.752, 2.67, 23.965], [2.495, 0.267, 21.955], [2.43, 5.813, 19.798], [0.697, 6.899, 20.102], [5.988, 9.407, 18.357], [4.196, 3.042, 18.566], [0.744, 1.71, 20.188], [9.891, 0.853, 15.008], [4.257, 1.614, 20.109], [0.75, 9.358, 22.439], [9.498, 8.246, 22.152], [5.995, 0.271, 21.956], [0.746, 0.229, 23.909], [4.25, 4.109, 22.439], [2.496, 5.517, 21.954], [2.503, 1.881, 18.307], [2.368, 7.188, 18.254], [6.0, 6.772, 23.54], [5.994, 5.52, 21.954], [5.937, 5.613, 19.888], [9.447, 4.161, 18.45], [5.955, 4.393, 18.316], [4.25, 0.229, 23.911], [9.622, 7.082, 18.186], [6.001, 8.245, 22.152], [10.348, 1.342, 17.943], [9.487, 5.521, 21.955], [7.59, 3.15, 18.503], [9.586, 0.475, 19.809], [9.499, 2.996, 22.152], [2.5, 1.522, 23.539], [0.73, 8.4, 18.492], [4.249, 5.478, 23.91], [9.534, 6.024, 11.954], [7.684, 4.396, 20.34], [0.736, 4.418, 20.285], [5.282, 8.181, 14.709], [5.064, 0.69, 14.816], [6.635, 1.35, 15.858], [2.301, 9.318, 11.547], [9.032, 2.656, 14.52], [0.961, 4.608, 15.144], [1.067, 4.14, 11.847], [7.527, 6.844, 19.608], [2.605, 9.685, 18.391], [3.393, 9.559, 13.274], [2.49, 4.406, 18.389], [7.924, 1.638, 19.792], [7.889, 3.318, 11.413], [2.375, 1.135, 15.475], [0.724, 3.135, 16.447], [0.694, 0.742, 16.284], [5.474, 2.689, 10.644], [6.06, 5.4, 12.436], [3.877, 2.146, 14.894]]}, "structure_after_r2SCAN": {"cell_angstrom": [10.5, 10.5, 29.0], "elements": "Si O O O O O O Si O Si O O Si O Si Si O O O O O O O Si O Si Si Si O Si O O Si O Si O O O Si Si O O O O O O Si Si O O O O O O Si Si O O O O O Si Si O O O O Si O Si O Si O Hf Hf O Hf Hf Hf O O Hf Hf O O Hf Hf O Hf O O O O O O O Hf O Hf Hf O O O Hf O O O O O O Hf O O Hf O O O Hf O O O Hf O O O Hf O Hf O O O O O O O Hf Hf O Hf Hf O O O O O O Hg Hg Hg Hg O O O O O O Hg O O Ta Hg O Ta", "tags": "0001010101010001011001101010100111000001011010011110001100101100101111101222212122212212112121222111122122112211111112222221122111212121122121111111111111111111111", "positions_angstrom": [[4.192, 7.309, 6.154], [10.113, 2.678, 6.83], [5.676, 0.878, 5.032], [3.594, 4.912, 11.943], [7.445, 2.252, 6.538], [4.247, 7.402, 12.241], [2.158, 2.069, 6.309], [6.522, 9.127, 11.014], [2.629, 6.923, 5.927], [0.705, 5.843, 12.092], [1.363, 6.406, 8.255], [1.486, 6.632, 10.908], [7.486, 5.762, 8.489], [6.693, 7.176, 8.375], [5.198, 10.013, 5.851], [8.377, 0.275, 9.676], [8.448, 8.192, 6.288], [7.887, 5.546, 10.043], [1.628, 8.817, 9.529], [10.499, 6.681, 5.887], [5.989, 3.708, 5.164], [3.119, 2.813, 10.626], [6.051, 5.699, 14.996], [3.377, 1.341, 7.104], [9.595, 2.23, 12.304], [1.363, 6.176, 6.627], [10.46, 1.013, 11.668], [5.959, 2.256, 5.914], [5.973, 9.301, 12.502], [1.162, 3.162, 6.99], [6.44, 9.789, 6.872], [0.64, 9.238, 16.276], [0.964, 7.356, 9.54], [9.493, 10.547, 10.781], [8.837, 1.728, 7.135], [5.156, 6.067, 5.795], [8.263, 9.516, 8.691], [6.666, 4.734, 7.534], [5.213, 7.354, 8.992], [5.799, 7.155, 15.698], [4.788, 8.552, 5.248], [2.66, 2.773, 13.237], [4.863, 6.109, 9.993], [4.737, 2.256, 7.014], [6.978, 0.136, 10.513], [1.644, 3.34, 8.546], [6.424, 5.077, 5.94], [6.3, 4.638, 13.797], [0.808, 0.158, 12.721], [8.014, 2.4, 16.445], [1.253, 6.29, 13.531], [8.926, 6.031, 7.805], [8.643, 1.626, 8.742], [3.774, 10.405, 6.52], [2.577, 3.693, 11.951], [8.749, 6.812, 10.746], [4.245, 7.67, 7.752], [7.83, 5.786, 5.44], [5.362, 8.664, 9.955], [1.404, 4.589, 6.304], [4.912, 7.043, 17.058], [4.634, 8.685, 13.207], [8.938, 6.659, 6.294], [8.978, 0.225, 6.522], [7.837, 4.085, 13.678], [2.813, 1.052, 8.602], [9.847, 7.431, 9.735], [2.075, 2.148, 9.553], [0.905, 1.575, 10.434], [4.717, 6.006, 11.647], [7.694, 7.984, 11.105], [8.029, 9.513, 7.08], [4.05, 6.948, 19.612], [9.234, 1.533, 23.166], [3.986, 9.366, 22.065], [0.487, 7.927, 23.589], [5.735, 1.531, 23.166], [0.585, 3.198, 18.194], [9.234, 6.782, 23.165], [3.969, 9.634, 19.911], [2.236, 8.249, 21.772], [7.484, 9.369, 22.068], [2.235, 6.779, 23.162], [3.984, 4.376, 19.916], [0.482, 5.486, 23.531], [0.485, 4.115, 22.063], [9.217, 5.722, 19.423], [7.48, 5.489, 23.538], [2.279, 0.579, 19.498], [0.512, 9.609, 19.836], [7.486, 2.681, 23.592], [9.128, 9.584, 17.977], [5.735, 3.001, 21.777], [5.288, 3.381, 13.792], [7.486, 7.93, 23.592], [3.984, 7.927, 23.591], [7.483, 4.119, 22.066], [3.976, 3.054, 16.107], [7.577, 8.371, 18.016], [5.768, 0.428, 19.43], [7.481, 9.646, 19.919], [2.235, 2.999, 21.771], [3.983, 2.678, 23.59], [3.873, 8.383, 18.2], [7.48, 0.24, 23.541], [9.223, 0.28, 21.581], [7.181, 7.851, 16.13], [5.689, 1.838, 17.939], [0.487, 2.677, 23.59], [2.23, 0.275, 21.58], [2.205, 5.82, 19.465], [0.443, 6.88, 19.742], [5.716, 9.467, 17.998], [3.972, 3.082, 18.178], [0.473, 1.747, 19.756], [10.334, 0.933, 14.884], [3.986, 1.661, 19.7], [0.485, 9.365, 22.064], [9.234, 8.254, 21.777], [5.73, 0.278, 21.58], [0.482, 0.236, 23.533], [3.985, 4.116, 22.064], [2.232, 5.525, 21.579], [2.229, 1.853, 17.831], [2.152, 7.24, 17.923], [5.735, 6.779, 23.165], [5.729, 5.528, 21.579], [5.655, 5.673, 19.505], [9.199, 4.164, 18.094], [5.713, 4.392, 17.953], [3.985, 0.236, 23.536], [9.327, 7.065, 17.86], [5.736, 8.252, 21.777], [10.26, 1.283, 17.587], [9.222, 5.529, 21.58], [7.345, 3.181, 18.192], [9.31, 0.441, 19.452], [9.234, 3.003, 21.777], [2.235, 1.53, 23.163], [0.409, 8.308, 18.165], [3.984, 5.485, 23.535], [9.59, 6.106, 11.94], [7.419, 4.401, 19.944], [0.495, 4.418, 19.905], [4.959, 8.111, 14.668], [5.125, 0.642, 14.463], [6.662, 1.276, 15.528], [2.294, 9.337, 11.402], [9.274, 2.747, 14.617], [0.982, 4.952, 14.984], [1.071, 4.263, 11.786], [7.282, 6.863, 19.322], [2.359, 9.823, 17.898], [3.396, 9.696, 13.058], [2.257, 4.421, 18.02], [7.685, 1.646, 19.435], [7.814, 3.053, 11.53], [2.568, 0.9, 15.259], [0.548, 3.385, 16.096], [1.04, 0.498, 16.272], [5.462, 2.887, 10.525], [6.068, 5.481, 12.364], [3.898, 2.08, 14.585]]}, "run_times": ["melt and quench of 2 cells with the learned potential PET-MAD, 64 runs (163 atoms): 2,090 to 4,747 s each on 4 vCPUs (AMD EPYC, Intel Xeon).", "r²SCAN relaxation, 121 runs (163 atoms): 178 to 1,068 s each on 16 vCPUs (AMD EPYC, Intel Xeon).", "HSE06 single point, 3 runs (163 atoms): 569 to 988 s each on 16 vCPUs (AMD EPYC, Intel Xeon)."]}